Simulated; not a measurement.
{"formula": "Ho6CoBi2", "space_group": "P-62m", "property": "magnetic moments under pressure", "method": {"name": "r²SCAN+rVV10, from cells of slightly less and more volume with the shape and atoms relaxed, at 0 K", "program": "our DFT code", "known_error": "In our tests of r²SCAN on three strongly magnetic metals, the net moment's fall with pressure was within 12% of the measured one in two of them, but three times too small in YFe₂, and in 29 crystals whose d ln m/d ln V was 1 or more, another meta-GGA found no magnetic order in half, and typically differed by a factor of two in the rest; none of those tests used our PAW files with 4f in the core."}, "notes": ["Those differ slightly, which adds to the error of any difference between the runs, and can by itself fail a check.", "The values leave out spin–orbit coupling.", "The remaining notes are on the crystal's structure and ground state.", "Ho is calculated as trivalent, with its 4f electrons held in the core, so their moment and levels are left out. Its PAW file is pslibrary's, regenerated with an added f projector that was set by agreement with VASP.", "r²SCAN puts the magnetic metals Cr, Fe and Co too low in energy beside many of their compounds, so one that has been made can seem unstable, most of all where that element is among its competing phases.", "The ground state's values with spin–orbit coupling are our DFT code's without it, plus the changes that VASP finds in r²SCAN, since our DFT code can't add it with our PAW files that hold 4f electrons in the core.", "r²SCAN+rVV10 can give a metal moments that are too large, or that the real one lacks, and can choose the wrong order."], "values": {"log_moment_slope_with_log_volume": 0.83, "hydrostatic_bulk_modulus_GPa": 62.0}, "structure": {"cell": {"a": 8.237, "c": 4.09}, "sites": [["Ho", "3f", 0.3938, 0, 0], ["Ho", "3g", 0.7653, 0, 0.5], ["Co", "1a", 0, 0, 0], ["Bi", "2d", "1/3", "2/3", 0.5]], "relaxed_in": "r²SCAN+rVV10", "starting_structure": "a calculated one from the Materials Project"}, "ground_state": {"method": "r²SCAN+rVV10", "program": "our DFT code", "energy_above_hull_meV_per_atom": 18, "magnetic_order_without_4f_moments": "ferromagnetic"}, "notes_on_the_results": {"notes": ["With 2% less and more volume (steps of 0.02 in ln V), and the shape and atoms relaxed, in the same magnetic order, the pressure changes by +1.26 and −1.22 GPa, which is a bulk modulus of 62.0 GPa. Each 1% of volume changes a by 0.29% and c by 0.42%.", "The integral of the spin density's size, which is 0.50 μB per atom, changes by −1.81% when squeezed and by +1.53% when stretched, so d ln m/d ln V is 0.83. The net moment changes by −0.032 and +0.024 μB per formula unit.", "The remaining notes are on the crystal's structure and ground state.", "Its lanthanide's own metal may have a lower magnetic order or stacking than we have counted, which could raise the energy above the hull slightly."]}, "run_times": {"this_property": ["Our DFT code, r²SCAN+rVV10 relaxation in a fixed cell, 3 runs (9 atoms, 432 k-points, spin-polarised): from 52 s (2 steps) to 69 s (3 steps) on 16 vCPUs (AMD EPYC), summing to 3.0 min.", "Our DFT code, r²SCAN+rVV10 relaxation in a fixed cell, 2 runs (9 atoms, 432 k-points, spin-polarised, 3 steps): 2.0 to 2.6 min each on 16 vCPUs (AMD EPYC).", "Together these used 2.0 vCPU-hours."]}}